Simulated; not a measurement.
{"formula": "PbCu2(TeO3)2Cl2", "space_group": "P2_1", "property": "electric field gradients and quadrupole couplings", "method": {"name": "r²SCAN+U (U = 3 eV on Cu)", "program": "dft", "known_error": "In our tests on 74 crystals, none a known magnet or with a U, 83 quadrupole couplings lay typically 10% from the measured ones, but small ones can be far off, and in four salts with nearly degenerate d orbitals Fe's Mössbauer splittings were mostly 1.6 to 3 times too large."}, "notes": ["The gradients are for atoms at rest. Vzz is the tensor's principal value of largest size. A coupling is the size of eQVzz/h, for the isotope's tabulated quadrupole moment Q (Stone, IAEA, INDC(NDS)-0833, 2021). A site's number counts its element's sites in the structure's order.", "Spin–orbit coupling is left out, which can move the gradients at and beside Pb and Te. In our tests it moved some heavy elements' by next to nothing, and Bi's in Bi₂Se₃ by over half.", "We haven't compared a gradient at Pb with measurement, so the known error doesn't cover it.", "The gradients are those of the magnetic state, whose order, uneven filling of the orbitals or slight distortion can give a site a gradient or an asymmetry that the structure's symmetry forbids. Where it makes a site's atoms differ, the largest is given. An NQR line leaves out the hyperfine field of that order, which would split it.", "The remaining notes are on the crystal's structure and ground state.", "In our tests on ten oxides and oxychlorides of divalent Cu, the gap in r²SCAN with a U missed measured ones by 0.4 eV on average, and was from 1.0 too narrow to 0.4 too wide.", "r²SCAN+U can choose the wrong magnetic order, or give one to a crystal that really has none.", "Where Cu is beyond divalent, the gap and the moments can be false: r²SCAN with a U gave both to LaCuO₃, whose films are paramagnetic metals (Wang et al., arXiv:2504.07369, 2025)."], "caution": "Some of these results are doubtful; see the notes after them.", "structure": {"cell": {"a": 7.271, "b": 7.304, "c": 8.319, "beta": 96.54}, "sites": [["Pb", "2a", 0.1272, 0, 0.0592], ["Cu", "2a", 0.3184, 0.0062, 0.5878], ["Cu", "2a", 0.3611, 0.4903, 0.0897], ["Te", "2a", 0.1276, 0.3551, 0.3868], ["Te", "2a", 0.3541, 0.6288, 0.7688], ["Cl", "2a", 0.1046, 0.237, 0.772], ["Cl", "2a", 0.4486, 0.7229, 0.3774], ["O", "2a", 0.13, 0.8178, 0.6253], ["O", "2a", 0.145, 0.3702, 0.1621], ["O", "2a", 0.1899, 0.106, 0.3924], ["O", "2a", 0.2035, 0.6534, 0.9415], ["O", "2a", 0.4597, 0.8672, 0.758], ["O", "2a", 0.462, 0.0527, 0.0613]], "relaxed_in": "r²SCAN+U (U = 3 eV on Cu)", "starting_structure": "a calculated one from the Materials Project"}, "values": {"sites": {"Pb": {"Vzz_1e21_V_per_m2": -14.9, "asymmetry": 0.5}, "Cu1": {"Vzz_1e21_V_per_m2": -13.8, "asymmetry": 0.27, "Vzz_axis": "at 81° to its shortest bond (to O)", "isotope": "63Cu", "quadrupole_coupling_size_MHz": 73.2, "highest_NQR_line_MHz": 37.0}, "Cu2": {"Vzz_1e21_V_per_m2": -11.6, "asymmetry": 0.28, "Vzz_axis": "at 84° to its shortest bond (to O)", "isotope": "63Cu", "quadrupole_coupling_size_MHz": 61.6, "highest_NQR_line_MHz": 31.2}, "Te1": {"Vzz_1e21_V_per_m2": -45.2, "asymmetry": 0.08}, "Te2": {"Vzz_1e21_V_per_m2": -49.1, "asymmetry": 0.11}, "Cl1": {"Vzz_1e21_V_per_m2": -4.36, "asymmetry": 0.57, "isotope": "35Cl", "quadrupole_coupling_size_MHz": 8.61, "highest_NQR_line_MHz": 4.54}, "Cl2": {"Vzz_1e21_V_per_m2": 9.37, "asymmetry": 0.34, "isotope": "35Cl", "quadrupole_coupling_size_MHz": 18.5, "highest_NQR_line_MHz": 9.43}, "O1": {"Vzz_1e21_V_per_m2": 11.0, "asymmetry": 0.7, "isotope": "17O", "quadrupole_coupling_size_MHz": 6.82, "highest_NQR_line_MHz": 1.89}, "O2": {"Vzz_1e21_V_per_m2": 9.92, "asymmetry": 0.6, "isotope": "17O", "quadrupole_coupling_size_MHz": 6.14, "highest_NQR_line_MHz": 1.74}, "O3": {"Vzz_1e21_V_per_m2": 10.0, "asymmetry": 0.8, "isotope": "17O", "quadrupole_coupling_size_MHz": 6.19, "highest_NQR_line_MHz": 1.69}, "O4": {"Vzz_1e21_V_per_m2": 9.12, "asymmetry": 0.58, "isotope": "17O", "quadrupole_coupling_size_MHz": 5.65, "highest_NQR_line_MHz": 1.6}, "O5": {"Vzz_1e21_V_per_m2": -9.83, "asymmetry": 0.95, "isotope": "17O", "quadrupole_coupling_size_MHz": 6.09, "highest_NQR_line_MHz": 1.62}, "O6": {"Vzz_1e21_V_per_m2": -9.02, "asymmetry": 0.79, "isotope": "17O", "quadrupole_coupling_size_MHz": 5.59, "highest_NQR_line_MHz": 1.53}}}, "ground_state": {"method": "r²SCAN+U", "program": "dft", "energy_above_hull_meV_per_atom": 0, "magnetic_order": "ferrimagnetic"}, "notes_on_the_results": {"notes": ["By Löwdin's projections, Cu1's d orbitals hold 9.29 electrons, and dxy + dx²−y² − (dxz + dyz)/2 − dz² is −0.62, with z along the axis of Vzz; Cu2's d orbitals hold 9.28 electrons, and dxy + dx²−y² − (dxz + dyz)/2 − dz² is −0.63, with z along the axis of Vzz. These counts move charge from anions to cations, so they compare only between sites with like neighbours, and to about 0.03 electron. A positive imbalance makes Vzz more positive, but uneven p orbitals, which aren't counted, often outweigh it.", "Where the asymmetry is near 1, Vzz's sign and axis say little.", "The remaining notes are on the crystal's structure and ground state.", "Its opposed Cu moments are equal, as in an antiferromagnet, and it counts as ferrimagnetic only because no symmetry relates their sites.", "The electrons with a U may settle in several states, and this is the lowest that a search found in this cell."]}, "run_times": {"this_property": ["r²SCAN+U single point with electric field gradients (26 atoms, 96 k-points, spin-polarised): 92 s on 16 vCPUs (AMD EPYC).", "r²SCAN+U single point (26 atoms, 96 k-points, spin-polarised): 1.9 min on 16 vCPUs (AMD EPYC).", "Together these used 55 vCPU-minutes."]}}